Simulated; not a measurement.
{"film": "organosilicate glass (SiCOH) with CH₂ as a quarter of its bridges", "guest": "Mo", "method": "Plane-wave PAW DFT in our DFT code, at Γ, in fixed periodic cells with one added atom of the guest. Many starts were proposed by a learned potential, and r²SCAN found every structure here, with a cutoff of 330 eV, coarse grids and a held total spin. Energies are single points at those structures, with a free spin and the program's search for lower electronic states, in r²SCAN, r²SCAN+rVV10 and PBEsol at 570 eV, and in HSE06 and DD-PBE0 at 510 eV. (The cutoffs are smooth, and the program's warnings quote their upper ends, 10% higher.) Another method may prefer another site, spin or path than r²SCAN's. DD-PBE0 is PBE0 with 1/ε∞ of exact exchange, here 0.44. A full shell with a wide gap was tested for a magnetic state only in r²SCAN. There is no spin–orbit coupling, and no thermal or zero-point term. A cell's highest filled and lowest empty Kohn–Sham levels are given where they lie at the guest, shifted for its images, which can put them outside the gap.", "cells": "The film is modelled by 5 periodic cells, with no surface, which were chosen from 12 for a low energy and a wide gap. Each was built from chosen groups, with no dangling bond, by Wooten, Winer and Weaire's bond switching on our own rough springs, at a chosen 1.75 g/cm³, so its chemistry is assumed, and a deposited film has more defects. The learned potential PET-MAD-S 1.6 then relaxed each, with or without a brief anneal, and kept whichever of 50 or more local disturbances lowered it, and r²SCAN+rVV10 relaxed it to zero stress. This record uses 3 of them.", "check_against_measurements": "We found no measured energy of solution or charge level to check these against. Ten ions' bonds in silica, two silicate glasses and As₂Se₃ were a mean of 3.7% from those in X-ray absorption, and mostly too long, which missed our mark of 3%. The measured ions have compensating charges nearby, which these lack, and six are in a glass of another composition.", "known_errors": "Cells scatter by a median 0.14 eV, and in 10 trials another seed's first search moved the stablest energy by a mean of 0.15 eV (each about 6% of a typical one), and at worst by 0.65 eV. In cells four times as large, 9 energies at charge +1 moved by a mean of 0.02 eV (about 1%), 16 at +2 by 0.10 eV (2%), and 10 at higher charges by 0.25 eV (5%), and at worst by 0.53 eV. About a tenth of charged sites have a potential that is centred away from the guest, and can be further off. VASP's r²SCAN, at the same structures, differed from 21 energies of solution by a mean of 0.04 eV (1.5%). A search twice as hard found a site over 0.1 eV lower for 16 of 81 charges, and ended that much higher for 3. Real films have rarer and deeper sites, and other defects, than a few small cells do, and their density may differ.", "film_alone": {"atoms_in_a_cell": {"Si": 32, "C": 16, "O": 48, "H": 32}, "density_g_per_cm3": 1.85, "r²SCAN_permittivity_at_Γ_as_a_median_of_three_cells": {"static": 3.51, "optical": 2.25}, "gap_at_Γ_eV": {"r²SCAN": 5.6, "r²SCAN+rVV10": 5.43, "PBEsol": 5.04, "HSE06": 6.34, "DD-PBE0": 8.67}}, "definitions": "An energy of solution is that of moving one atom from its own crystal (bcc Mo, relaxed in each semilocal method on a dense mesh), or from the vacuum, to the lowest site found in a cell. Any electrons go to or from the middle of that method's gap. A real contact sets another Fermi level, and each eV higher adds the charge × 1 eV, so a negative energy needn't mean that the metal dissolves. A charge is the whole cell's, and needn't be the guest's oxidation state. Its images are corrected by Kumagai and Oba's scheme. Charges from 0 to +3 were tried. A learned potential relaxed over 100 starts in a cell, in its voids and its bonds, and at each charge r²SCAN relaxed the lowest few and some others. The guest replaces no atom, so a slow reaction with the film could end lower. A charge has values only if r²SCAN leaves no loose electron, hole or spin in the film in at least half of the cells, though the film's own bonds may take up or give a pair of electrons. A level under 0 or over the gap lies in a band. Two of the film's atoms count as bonded up to 0.33 Å over their covalent radii's sum, unless both are Si, Ge, B or P and they share two or more N, O or C neighbours. A bond is listed as broken or made only if their distance also changes by over 0.5 Å, and a metal's contacts with metals, Si or Ge aren't listed.", "stablest_charge_at_mid-gap": {"r²SCAN": "0", "r²SCAN+rVV10": "0", "PBEsol": "0", "HSE06": "+1", "DD-PBE0": "+1"}, "its_mean_energy_of_solution_eV": {"from_its_crystal": {"r²SCAN": 4.5, "r²SCAN+rVV10": 4.51, "PBEsol": 5.25}, "from_the_free_atom": {"r²SCAN": -1.12, "r²SCAN+rVV10": -1.47, "PBEsol": -1.87, "HSE06": -0.88, "DD-PBE0": -0.98}}, "references'_moments_μB": {"the_free_atom": 6.0}, "mean_charge_levels_over_the_valence_edge_eV": {"r²SCAN": {"+3/+2": -0.73, "+2/+1": 1.16, "+1/0": 2.64}, "r²SCAN+rVV10": {"+3/+2": -0.67, "+2/+1": 1.15, "+1/0": 2.66}, "PBEsol": {"+3/+2": -0.51, "+2/+1": 0.92, "+1/0": 2.24}, "HSE06": {"+3/+2": -0.31, "+2/+1": 1.9, "+1/0": 3.34}, "DD-PBE0": {"+3/+2": 0.78, "+2/+1": 3.38, "+1/0": 4.97}}, "methods_agree_on": {"the_stablest_charge": false, "the_sign_from_its_crystal": true, "the_sign_from_the_free_atom": true}, "by_charge": {"0": {"mean_from_its_crystal_eV": {"r²SCAN": 4.5, "r²SCAN+rVV10": 4.51, "PBEsol": 5.25}, "mean_from_the_free_atom_eV": {"r²SCAN": -1.12, "r²SCAN+rVV10": -1.47, "PBEsol": -1.87, "HSE06": -0.71, "DD-PBE0": -0.34}, "r²SCAN_lowest_sites": {"cell 1": {"from_its_crystal_eV": 4.46, "film's_bonds_changed": {"broken": {"C–H": 5}, "made": {"C–H": 2}}, "neighbours_Å": "H 1.65, H 1.66, H 1.68, C 1.86, C 2.17, O 2.62", "guest's_Bader_charge_e": 1.56, "cell's_moment_μB": 0, "highest_filled_level": {"over_the_film's_valence_edge_eV": 0.59, "share_on_the_guest": 0.27}, "lowest_empty_level": {"over_the_film's_valence_edge_eV": 4.04, "share_on_the_guest": 0.43}, "atoms_within_3.6_Å_of_the_guest_xyz": "H -0.53 -1.57 0.02; H -1.01 -0.63 1.15; H -0.80 1.10 0.98; C 1.60 -0.57 0.76; C -0.77 -0.24 -2.01; H -1.82 -0.30 -1.67; O 0.09 2.25 -1.32; Si -0.39 1.42 -2.68; Si 1.93 -0.30 2.58; Si 2.89 -1.53 -0.16; H -2.87 1.26 1.12; O 0.89 0.76 3.26; O 2.99 -1.01 -1.69"}, "cell 2": {"from_its_crystal_eV": 4.48, "film's_bonds_changed": {"broken": {"C–H": 1}}, "neighbours_Å": "H 1.74, C 2.21, O 2.34, O 2.45", "guest's_Bader_charge_e": 1.06, "cell's_moment_μB": 4.0, "guest's_Hirshfeld_moment_μB": 3.51, "highest_filled_level": {"over_the_film's_valence_edge_eV": 2.33, "share_on_the_guest": 0.68}, "lowest_empty_level": {"over_the_film's_valence_edge_eV": 5.16, "share_on_the_guest": 0.56}, "atoms_within_3.6_Å_of_the_guest_xyz": "H 0.27 0.33 -1.68; C 1.85 0.91 0.78; O -2.04 -1.09 0.38; O -0.02 -0.28 2.43; H 2.56 0.06 0.76; H 0.15 -1.88 -2.03; Si 1.10 0.98 2.41; O -2.97 1.26 -0.21; H -1.69 -0.25 -2.77; Si -1.96 -2.62 1.02; O -0.66 -2.76 1.95; Si 0.22 -1.83 2.94; Si -3.45 -0.17 0.40; O 0.25 2.35 2.63; H 0.51 3.51 -0.02; Si 2.68 2.33 -0.02"}, "cell 3": {"from_its_crystal_eV": 4.55, "film's_bonds_changed": {"broken": {"C–H": 1}}, "neighbours_Å": "H 1.75, C 2.17, O 2.37", "guest's_Bader_charge_e": 1.01, "cell's_moment_μB": 4.0, "guest's_Hirshfeld_moment_μB": 3.66, "highest_filled_level": {"over_the_film's_valence_edge_eV": 2.26, "share_on_the_guest": 0.81}, "lowest_empty_level": {"over_the_film's_valence_edge_eV": 4.92, "share_on_the_guest": 0.44}, "atoms_within_3.6_Å_of_the_guest_xyz": "H -1.60 0.42 -0.56; C -0.34 -1.96 0.86; O 2.07 -0.83 0.80; H -0.31 -2.51 -0.09; Si 1.33 -2.15 1.61; H -2.35 1.59 1.03; O 0.50 1.35 -3.09; H -3.30 -0.93 0.63; O 2.42 2.59 0.45; Si -1.82 -2.54 1.74"}}}, "+1": {"mean_from_its_crystal_eV": {"r²SCAN": 4.65, "r²SCAN+rVV10": 4.57, "PBEsol": 5.53}, "mean_from_the_free_atom_eV": {"r²SCAN": -0.96, "r²SCAN+rVV10": -1.42, "PBEsol": -1.59, "HSE06": -0.88, "DD-PBE0": -0.98}, "r²SCAN_lowest_sites": {"cell 1": {"from_its_crystal_eV": 4.62, "charge_correction_in_that_eV": 0.45, "film's_bonds_changed": {"broken": {"C–H": 1}}, "neighbours_Å": "H 1.65, C 2.19, O 2.20, O 2.27, O 2.62", "guest's_Bader_charge_e": 1.43, "cell's_moment_μB": 3.0, "guest's_Hirshfeld_moment_μB": 2.63, "highest_filled_level": {"over_the_film's_valence_edge_eV": 0.67, "share_on_the_guest": 0.68}, "lowest_empty_level": {"over_the_film's_valence_edge_eV": 3.47, "share_on_the_guest": 0.71}, "atoms_within_3.6_Å_of_the_guest_xyz": "H 0.70 -1.15 0.95; C -1.76 -1.17 0.57; O -0.35 -1.51 -1.57; O 0.21 1.59 1.60; O 2.59 0.33 -0.22; H -1.63 -1.63 1.56; Si -1.49 -2.49 -0.69; O 1.55 1.20 -2.39; Si -3.02 0.12 0.84; Si -0.98 1.26 2.76; O -1.41 2.65 -1.07; Si 2.71 0.17 -1.87; O -2.38 1.17 1.95; Si 0.74 -1.80 -2.75; O -0.52 -0.16 3.34; O 2.20 -1.34 -2.21; O 0.98 3.28 -0.17; Si 3.31 -0.52 1.00; Si 1.15 3.00 1.41; O -3.33 1.00 -0.50"}, "cell 2": {"from_its_crystal_eV": 4.91, "charge_correction_in_that_eV": 0.46, "film's_bonds_changed": "none", "neighbours_Å": "O 2.21, O 2.22", "guest's_Bader_charge_e": 0.88, "cell's_moment_μB": 5.0, "guest's_Hirshfeld_moment_μB": 4.4, "highest_filled_level": {"over_the_film's_valence_edge_eV": 0.66, "share_on_the_guest": 0.7}, "atoms_within_3.6_Å_of_the_guest_xyz": "O -1.49 -0.91 -1.35; O 1.67 0.15 1.45; H 2.09 1.45 -1.11; H -1.93 -1.52 1.57; H 2.36 -1.39 -1.15; H -2.05 2.06 0.69; Si 2.55 -1.27 1.24; O -0.08 0.36 -3.15; Si -1.96 -2.41 -0.72; O 1.47 -2.45 1.48; O 0.31 1.93 2.67; Si 1.30 0.70 3.00; Si -1.37 -0.62 -3.00; O -0.55 -3.27 -0.73; C 3.22 -1.26 -0.48; C -2.55 -2.24 1.02"}, "cell 3": {"from_its_crystal_eV": 4.43, "charge_correction_in_that_eV": 0.41, "film's_bonds_changed": {"broken": {"C–H": 1}}, "neighbours_Å": "H 1.70, C 2.16, O 2.17, O 2.18, O 2.45", "guest's_Bader_charge_e": 1.48, "cell's_moment_μB": 3.0, "guest's_Hirshfeld_moment_μB": 2.59, "highest_filled_level": {"over_the_film's_valence_edge_eV": 0.43, "share_on_the_guest": 0.69}, "lowest_empty_level": {"over_the_film's_valence_edge_eV": 3.23, "share_on_the_guest": 0.69}, "atoms_within_3.6_Å_of_the_guest_xyz": "H 0.95 -1.26 -0.64; C 1.64 1.30 0.52; O 0.53 -0.50 2.04; O -0.93 0.51 -1.91; O -0.90 2.03 1.04; H 2.45 1.41 -0.20; Si 2.09 0.19 1.92; H -2.77 -0.23 0.61; O -0.92 -2.45 1.36; Si 0.60 2.79 0.84; Si -0.66 -1.47 2.63; C -3.07 0.63 0.00; Si -2.62 0.47 -1.77; H 1.62 -0.85 -2.72; Si 0.07 0.86 -3.26; Si -2.47 2.26 0.64; H 1.85 2.00 -2.05; O -2.01 -0.63 2.87; H 3.31 -1.27 0.45"}}}, "+2": {"mean_from_its_crystal_eV": {"r²SCAN": 6.29, "r²SCAN+rVV10": 6.14, "PBEsol": 7.12}, "mean_from_the_free_atom_eV": {"r²SCAN": 0.68, "r²SCAN+rVV10": 0.15, "PBEsol": 0.01, "HSE06": 0.39, "DD-PBE0": -0.02}, "r²SCAN_lowest_sites": {"cell 1": {"from_its_crystal_eV": 5.88, "charge_correction_in_that_eV": 1.78, "film's_bonds_changed": "none", "neighbours_Å": "O 2.18, O 2.22, O 2.23, O 2.25", "guest's_Bader_charge_e": 1.48, "cell's_moment_μB": 4.0, "guest's_Hirshfeld_moment_μB": 3.54, "highest_filled_level": {"over_the_film's_valence_edge_eV": -1.39, "share_on_the_guest": 0.79}, "lowest_empty_level": {"over_the_film's_valence_edge_eV": 1.84, "share_on_the_guest": 0.75}, "atoms_within_3.6_Å_of_the_guest_xyz": "O -0.51 2.07 0.43; O -2.04 0.20 0.83; O -0.04 -2.21 -0.34; O 2.06 0.46 -0.77; Si -2.19 1.85 0.46; Si 1.30 -2.54 -1.26; Si -2.07 -0.59 2.35; O 1.24 -1.61 -2.57; O 2.54 -2.06 -0.34; H -0.17 -2.04 2.58; Si 0.76 3.18 0.38; C -1.19 -2.20 2.20; Si 3.29 -0.62 -0.29; O 1.28 2.97 -1.14; Si 2.32 1.87 -1.74; Si -0.88 -3.30 0.73; O -2.79 1.93 -1.03; O -1.30 0.49 3.28; O 1.92 2.71 1.37; O 1.27 1.05 3.19"}, "cell 2": {"from_its_crystal_eV": 6.88, "charge_correction_in_that_eV": 1.8, "film's_bonds_changed": "none", "neighbours_Å": "O 2.11, O 2.17, O 2.26, O 2.27", "guest's_Bader_charge_e": 1.46, "cell's_moment_μB": 4.0, "guest's_Hirshfeld_moment_μB": 3.53, "highest_filled_level": {"over_the_film's_valence_edge_eV": -1.52, "share_on_the_guest": 0.77}, "lowest_empty_level": {"over_the_film's_valence_edge_eV": 1.11, "share_on_the_guest": 0.65}, "atoms_within_3.6_Å_of_the_guest_xyz": "O -1.47 0.57 1.40; O 1.46 -0.15 -1.59; O 0.91 0.94 1.84; O -2.11 -0.15 -0.82; Si -2.74 0.82 0.36; Si -0.54 1.51 2.42; Si 0.72 -0.75 -3.02; Si 3.08 -0.25 -1.03; Si 2.61 0.80 1.94; H -0.54 1.38 -3.03; C -0.80 0.34 -3.26; O 0.29 -2.25 -2.59; Si -2.38 -0.21 -2.50; C 3.28 1.12 0.23; H 1.40 3.27 -0.25; O 3.16 -1.67 -0.22"}, "cell 3": {"from_its_crystal_eV": 6.1, "charge_correction_in_that_eV": 1.73, "film's_bonds_changed": "none", "neighbours_Å": "O 2.17, O 2.17, O 2.19, O 2.29", "guest's_Bader_charge_e": 1.48, "cell's_moment_μB": 4.0, "guest's_Hirshfeld_moment_μB": 3.54, "highest_filled_level": {"over_the_film's_valence_edge_eV": -1.22, "share_on_the_guest": 0.76}, "lowest_empty_level": {"over_the_film's_valence_edge_eV": 1.46, "share_on_the_guest": 0.69}, "atoms_within_3.6_Å_of_the_guest_xyz": "O -1.06 1.35 -1.32; O -1.62 -0.38 1.40; O 1.31 0.68 -1.63; O 0.74 -0.41 2.13; Si -0.75 -0.03 2.78; Si 0.23 1.77 -2.33; O 0.90 -2.77 -1.36; Si -2.74 1.66 -1.33; Si -3.30 -0.41 1.09; O -0.89 1.53 3.06; H -0.46 -3.17 1.54; H -1.82 -2.82 -1.24"}}}, "+3": {"mean_from_its_crystal_eV": {"r²SCAN": 9.81, "r²SCAN+rVV10": 9.52, "PBEsol": 10.15}, "mean_from_the_free_atom_eV": {"r²SCAN": 4.2, "r²SCAN+rVV10": 3.54, "PBEsol": 3.04, "HSE06": 3.87, "DD-PBE0": 3.54}, "r²SCAN_lowest_sites": {"cell 1": {"from_its_crystal_eV": 9.52, "charge_correction_in_that_eV": 3.79, "film's_bonds_changed": "none", "neighbours_Å": "O 2.19, O 2.20, O 2.21, O 2.26, O 2.29, H 2.30", "guest's_Bader_charge_e": 1.91, "cell's_moment_μB": 3.0, "guest's_Hirshfeld_moment_μB": 2.61, "lowest_empty_level": {"over_the_film's_valence_edge_eV": -0.43, "share_on_the_guest": 0.64}, "atoms_within_3.6_Å_of_the_guest_xyz": "O -0.62 -0.91 -1.89; O 0.46 -1.93 0.96; O -1.77 -1.03 0.83; O 1.74 1.45 0.00; O 0.58 0.83 2.05; H -1.44 1.61 -0.79; C -0.75 1.80 -1.63; H 0.05 2.48 -1.33; Si -0.92 -1.98 1.95; Si -0.37 0.46 -2.88; Si 1.48 2.14 1.52; O -2.48 1.38 1.27; Si -3.18 -0.06 0.96; O 0.82 -2.93 -1.47; Si 1.11 -3.28 0.07; O -0.67 -1.05 3.25; O 1.15 0.25 -3.29; Si -0.40 -2.53 -2.45; Si -0.16 0.47 3.56"}, "cell 2": {"from_its_crystal_eV": 10.68, "charge_correction_in_that_eV": 3.9, "film's_bonds_changed": "none", "neighbours_Å": "O 2.05, O 2.14, O 2.16, O 2.19, O 2.30, O 2.61", "guest's_Bader_charge_e": 1.94, "cell's_moment_μB": 3.0, "guest's_Hirshfeld_moment_μB": 2.54, "lowest_empty_level": {"over_the_film's_valence_edge_eV": -0.75, "share_on_the_guest": 0.68}, "atoms_within_3.6_Å_of_the_guest_xyz": "O -2.01 -0.09 -0.35; O 0.97 -0.45 -1.86; O -1.00 -0.09 1.91; O 0.47 2.14 -0.08; O 2.26 0.43 0.03; O -0.58 -2.53 -0.34; H 1.00 1.57 1.97; Si 2.39 -0.85 -1.04; Si -2.56 0.01 1.26; O 1.98 -2.14 -0.16; Si 2.18 2.12 -0.09; O -1.43 -0.95 -2.74; Si 0.01 -0.51 -3.27; Si 0.11 -0.23 3.31; Si -2.70 -0.90 -1.74; C 1.26 1.15 2.94; Si 0.86 -3.35 -0.17; H -2.09 2.28 -1.61"}, "cell 3": {"from_its_crystal_eV": 9.24, "charge_correction_in_that_eV": 3.8, "film's_bonds_changed": "none", "neighbours_Å": "H 2.08, O 2.11, O 2.12, O 2.14, O 2.23, O 2.26", "guest's_Bader_charge_e": 1.93, "cell's_moment_μB": 3.0, "guest's_Hirshfeld_moment_μB": 2.51, "lowest_empty_level": {"over_the_film's_valence_edge_eV": -0.51, "share_on_the_guest": 0.72}, "atoms_within_3.6_Å_of_the_guest_xyz": "H -1.40 1.24 0.93; O -0.38 0.60 -1.99; O 1.05 -1.63 -0.87; O 1.04 -0.54 1.79; O -1.27 -1.82 -0.16; O 1.27 1.76 -0.62; C -1.42 0.83 1.98; Si 1.13 1.35 -2.29; Si -0.01 -2.87 -0.48; Si -0.26 -0.37 2.88; O 3.13 -0.60 0.21; Si 2.69 -1.26 -1.22; Si -1.98 0.84 -2.54; Si 2.74 -0.75 1.77; H -1.32 1.78 2.52; O -2.74 1.49 -1.27; C 2.44 0.05 -2.52; O -3.44 -0.71 0.67; O -0.98 -1.78 2.97"}}}}, "doubts": ["Some of these results are doubtful; see the notes after them."], "notes_on_the_results": {"doubts": ["No lower charge than the stablest was tried.", "At charge 0, the cells' sites rank quite differently in PBEsol and DD-PBE0 than in r²SCAN, so the mean there is probably too high, and its levels unsure."]}, "run_times": ["the guest's starting places, by geometry alone, 3 runs: 13 to 14 s each on 4 vCPUs (Intel Xeon).", "relaxations with a learned potential, and not DFT, 24 runs (129 atoms): 4 to 51 s each on one shared H100.", "relaxations at each charge, in r²SCAN at the searches' cutoff, in our DFT code, 2 runs (129 atoms): 4,135 to 9,871 s each on 16 vCPUs (Intel Xeon).", "single points in r²SCAN, then r²SCAN+rVV10, then PBEsol, with the search for lower states, in our DFT code, 15 runs (128 to 129 atoms): 62 to 499 s each on 8 vCPUs (AMD EPYC, Intel Xeon).", "single points in HSE06, then DD-PBE0, with the search for lower states, in our DFT code, 3 runs (128 atoms): 14 to 16 s each on one H200.", "relaxations at each charge, in r²SCAN at the searches' cutoff, in our DFT code, 3 runs (129 atoms): 958 to 3,453 s each on 4 vCPUs (AMD EPYC, Intel Xeon).", "single points in HSE06, then DD-PBE0, with the search for lower states, in our DFT code, 11 runs (129 atoms): 32 to 51 s each on one H100.", "relaxations of the film with the guest taken out, in r²SCAN at the searches' cutoff, in our DFT code, 3 runs (128 atoms): 317 to 432 s each on 4 vCPUs (AMD EPYC, AMD EPYC 9755).", "single points in r²SCAN, with the search for lower states, in our DFT code (128 atoms): 46 s on 8 vCPUs (AMD EPYC 9755).", "relaxations at each charge, in r²SCAN at the searches' cutoff, in our DFT code (129 atoms): 266 s on one H200.", "single points in HSE06, then DD-PBE0, with the search for lower states, in our DFT code (129 atoms): 603 s on 16 vCPUs (AMD EPYC).", "the free atom in r²SCAN, in our DFT code (1 atoms): 24 s on 8 vCPUs (AMD EPYC).", "the free atom in r²SCAN+rVV10, in our DFT code (1 atoms): 32 s on 8 vCPUs (AMD EPYC).", "the free atom in PBEsol, in our DFT code (1 atoms): 15 s on 8 vCPUs (AMD EPYC).", "the free atom in HSE06, in our DFT code (1 atoms): 23 s on 8 vCPUs (AMD EPYC).", "the free atom in DD-PBE0, in our DFT code (1 atoms): 52 s on 8 vCPUs (Intel Xeon).", "the guest's own crystal, relaxed in r²SCAN, in our DFT code (1 atoms): 11 s on 8 vCPUs (AMD EPYC).", "the guest's own crystal, relaxed in r²SCAN+rVV10, in our DFT code (1 atoms): 14 s on 8 vCPUs (AMD EPYC).", "the guest's own crystal, relaxed in PBEsol, in our DFT code (1 atoms): 8 s on 8 vCPUs (AMD EPYC)."]}